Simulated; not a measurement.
{"fragment": "F", "formula": "F", "covered_by": "O*, 16 in the cell, or 12.9 a nm²", "face": "tetragonal WSi₂(112)", "about": "Part of a network of reactions for the thermal atomic layer deposition of WSi2 on itself. The slab was cut from the crystal at rev-vdW-DF2's lattice (a = 3.226, c = 7.858 Å), and is 8.4 Å thick, with its lowest 57% of atoms held and Si outermost. In rev-vdW-DF2 it had the lowest surface energy of 19 endings of 9 low-index faces that aren't polar, each in its smallest cell, at chemical potentials midway between those of the film's equilibria with its two neighbouring solids. In rev-vdW-DF2's tests of this slab with Cl, CO and an adatom, a finer k-mesh than the energies' moved an energy of adsorption by up to 0.005 eV (0.3%), a wider cell (where the site was the same) by 0.04 eV (2.4%), and more held layers by 0.09 eV (5.5%), where the percentages are of those energies' mean size. Its outer atoms shift off their symmetric places, in patterns that lie within 0.02 eV a cell of one another. The film is taken to be this form of the crystal, though it may grow in another, or be amorphous.", "method": "Plane-wave PAW DFT in our DFT code. rev-vdW-DF2 made the structures and vibrations, from starts that learned potentials proposed, and r²SCAN+rVV10, optB88-vdW and RPBE are single points on those structures. optB88-vdW is close kin to rev-vdW-DF2, so their agreement shows little. RPBE has no dispersion, so it binds large fragments too weakly, to the slab and to each other. A star marks what is adsorbed. Energies are electronic, with no zero-point energy unless they say so. PET-MAD ran with D3 dispersion. The slab is W24Si60, with its lowest 48 atoms held, in a cell of 1.24 nm² by 25 Å, with a dipole correction. Its k-mesh is 2×2 shifted for structures and 3×3 for energies, which are extrapolated from a Gaussian smearing of 0.2 eV. Each energy had a search for lower electronic states. rev-vdW-DF2's also tested for a magnet, and the other methods have spin only where it found one. In a bond or a structure the slab's atoms are marked (s) and the layer's (l), and z is from the slab's highest atom under the layer alone. Atoms count as bonded within 1.22 times the sum of their covalent radii plus 0.1 Å, and hollows of different stacking aren't told apart. Wavenumbers are with the slab held still, so by the reduced mass the stretch of a bond to one of its atoms is too low, by up to about half where that atom is much the lighter. The layer is held still too, so the stretch of a heavy atom's bond to one of its light atoms can be several times too low. The layer's copies are spectators, and whatever the equation names is added to them. Every structure has that same count, which stay whole on the slab but are arranged anew, and its energy is taken against the layer alone, as its own search arranged it, which needn't be the lowest way. What is added can squeeze the spectators into the rest of a small cell, which can cost more than on a wide face at this coverage. Only a metal atom that is added, bare or in a complex, may bond to spectators, and not if one of its ligands is their like. Any other bond to one counts as another species, and so as another step. Whether such a layer would form, or last at a process's temperature, isn't tested here.", "the_layer_alone_in_rev-vdW-DF2": {"copies_by_their_bonds": {"O to 2 Si": 12, "O to 2 Si and 1 W": 3, "O to 1 Si and 1 W": 1}, "copies_under_a_slab_atom": 3, "it_rebuilds_the_face": "It moves atoms of the slab by up to about 1.7 Å."}, "known_errors": ["Against 9 binding energies of H, O and small molecules on Ru, Rh and Ir, derived from measurements, the mean absolute error was 0.33 eV (29% of the mean size) in rev-vdW-DF2, 0.49 (43%) in r²SCAN+rVV10, 0.33 (29%) in optB88-vdW and 0.29 (25%) in RPBE. In rev-vdW-DF2, all of them were too strong. RPBE's error is mostly that of NH₃ and two alkanes, which it binds too weakly or not at all. In rev-vdW-DF2, 7 differences between them of over 0.2 eV (0.61 on average) were 25% off, and 100% had the right sign. So rev-vdW-DF2 missed our pass mark (0.2 eV and 25%, with differences under 50% off and 85% right in sign). Trends between faces are barely tested. No measured case had a halogen, a precursor or a large ligand, or was on Mo or a compound.", "That check is of clean faces. Among spectators only two values were checked, water's binding among O on Ru and CO's barrier to burning among O on Rh (with 0.44 of a layer, against the measured 0.5), and the mean absolute error was 0.18 eV (20% of the mean size) in rev-vdW-DF2, 0.33 (37%) in r²SCAN+rVV10, 0.18 (21%) in optB88-vdW and 0.27 (30%) in RPBE. These are too few for a pass.", "A lower arrangement may exist. A fragment that is no step's reactant has seldom had such a start.", "Of 161 random states and tops on covered faces, a search twice as long from another seed found one lower by over 0.1 eV for 29 (18%), by 1.12 eV at most, and only a higher one for 25. It found one for 1 of the 2 that had none.", "In 14 random cases with no spin in the narrower cells, VASP's r²SCAN+rVV10 gave the saddles' heights over their two ends within 0.008 eV of this program's on average (1.0% of their mean size), and 0.04 eV at worst."], "search": "The learned potential PET-MAD relaxed 124 starts, and then 64 changes to the lowest. Some were set aside, as one of the slab's atoms left its site (9 starts). Another learned potential relaxed the lowest again. DFT relaxed 3 of the proposed structures.", "reaction": "F(g) → F*", "its_energy_eV": {"covered": {"rev-vdW-DF2": -5.79, "r²SCAN+rVV10": -5.77, "optB88-vdW": -5.82, "RPBE": -5.27, "range": "0.55 eV, 10% of their mean size (0.05 eV without RPBE)", "signs": "agree"}, "clean": {"rev-vdW-DF2": -5.66, "r²SCAN+rVV10": -5.61, "optB88-vdW": -5.63, "RPBE": -5.26}}, "rise_from_the_clean_face_eV": {"rev-vdW-DF2": -0.13, "r²SCAN+rVV10": -0.16, "optB88-vdW": -0.18, "RPBE": -0.01, "range": "0.17 eV, 142% of their mean size (0.05 eV without RPBE)", "signs": "too near zero to tell"}, "in_rev-vdW-DF2": {"bonded": "F to 1 Si", "bonded_on_the_clean_face": "F to 1 Si", "bonds_to_the_slab_Å": {"F1–Si(s)": [1.58]}, "bader_charge_e": -0.84, "work_function_eV": {"the_layer_alone": 5.9, "with_it": 5.83}, "to_the_nearest_spectators_Å": ["F1–O(l) 2.60", "F1–O(l) 2.62", "F1–O(l) 2.63"], "structure_Å": "F1 0.00 0.00 2.13; Si(s) -0.76 0.23 0.76; O(l) -2.31 0.60 1.10; O(l) 0.03 1.29 -0.15; O(l) -0.73 -1.25 -0.07"}, "notes_on_the_results": {"doubts": ["F*, with the layer, moves an atom of the slab by about 1.6 Å, so it doesn't simply lie on the face as that was cut."]}, "run_times": ["a search for a fragment's layers with the learned potential PET-MAD (113 atoms): 4,256 s on 16 vCPUs (AMD EPYC).", "anneals by molecular dynamics, and relaxations with a learned potential, and not DFT (100 atoms): 118 s on one shared H100.", "relaxations with a learned potential, and not DFT, 2 runs (100 to 101 atoms): 2 s each on one shared H100.", "rev-vdW-DF2 relaxation of a slab in our DFT code, 6 runs (100 to 101 atoms): 69 to 137 s each on 16 vCPUs (AMD EPYC, Intel Xeon).", "rev-vdW-DF2 single point on a slab in our DFT code, with a search for lower electronic states, 3 runs (100 to 101 atoms): 46 to 333 s each on 16 vCPUs (AMD EPYC, Intel Xeon).", "a search for a fragment's poses with the learned potential PET-MAD (85 atoms): 71 s on 16 vCPUs (AMD EPYC).", "a search for a fragment's poses among spectators with the learned potential PET-MAD (101 atoms): 798 s on 16 vCPUs (Intel Xeon).", "r²SCAN+rVV10 single point on a slab in our DFT code, with a search for lower electronic states, 2 runs (100 to 101 atoms): 146 to 405 s each on 16 vCPUs (AMD EPYC, Intel Xeon).", "optB88-vdW single point on a slab in our DFT code, with a search for lower electronic states, 2 runs (100 to 101 atoms): 60 to 112 s each on 16 vCPUs (AMD EPYC, Intel Xeon).", "RPBE single point on a slab in our DFT code, with a search for lower electronic states, 2 runs (100 to 101 atoms): 37 to 41 s each on 16 vCPUs (AMD EPYC).", "rev-vdW-DF2 force constants of an adsorbate by finite differences in our DFT code (101 atoms): 213 s on 16 vCPUs (Intel Xeon)."]}